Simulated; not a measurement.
{"formula": "Zn3BeTe4", "space_group": "I-42m", "property": "dielectric response", "method": {"name": "r²SCAN perturbation theory for the field, and r²SCAN+rVV10 finite displacements for the vibrations, at 0 K", "program": "dft", "known_error": "In our tests against measurements, in r²SCAN, electronic permittivities of main-group and closed-shell compounds were typically 4% too high (65 crystals), and static ones under 20 were 4% off (85, mostly measured at room temperature)."}, "notes": ["The indices and the reflectance, at normal incidence, hold well below the gap and above the vibrations, and the polarisability is by Clausius and Mossotti's relation. A single permittivity is a mean over directions, and the single index and the reflectance follow from the mean electronic permittivity. The principal indices are listed lowest first, and the birefringence is their spread.", "Tensors have x along a and y in the plane of a and b, and a Born tensor is that of the atom at its site's listed position, with a row for each direction of the field. An element's sites are numbered in the structure's order.", "The listed frequencies are harmonic, at Γ and transverse, with each degenerate set given once. Stability away from Γ wasn't calculated.", "The static permittivity is for a cell that keeps its shape, so it leaves out any part from a piezoelectric strain.", "The values leave out spin–orbit coupling.", "The remaining notes are on the crystal's structure and ground state.", "The gap in r²SCAN+rVV10 is typically 20 to 30% too narrow, by our tests.", "With spin–orbit coupling a gap in r²SCAN+rVV10 is usually too narrow, so it needn't be nearer the real one than the gap without."], "structure": {"cell": {"a": 5.972, "c": 11.918}, "sites": [["Zn", "2a", 0, 0, 0], ["Zn", "4d", 0, 0.5, 0.25], ["Be", "2b", 0, 0, 0.5], ["Te", "8i", 0.2368, 0.2368, 0.3802]], "relaxed_in": "r²SCAN+rVV10", "starting_structure": "a calculated one from the Alexandria database"}, "values": {"static_permittivity": 9.87, "electronic_permittivity": 7.6, "ionic_permittivity": 2.27, "refractive_index": 2.76, "principal_refractive_indices": [2.75, 2.76, 2.76], "birefringence": 0.01, "reflectance_below_the_gap": 0.219, "electronic_polarisability_Å3_per_formula_unit": 34.9, "static_permittivity_tensor": [[9.9, 0, 0], [0, 9.9, 0], [0, 0, 9.79]], "electronic_permittivity_tensor": [[7.62, 0, 0], [0, 7.62, 0], [0, 0, 7.56]], "born_charges_e": [{"site": "Zn1", "mean": 1.99, "tensor": [[2.08, 0, 0], [0, 2.08, 0], [0, 0, 1.82]]}, {"site": "Zn2", "mean": 1.97, "tensor": [[1.93, -0.09, 0], [0.09, 1.93, 0], [0, 0, 2.05]]}, {"site": "Be", "mean": 1.53, "tensor": [[1.54, 0, 0], [0, 1.54, 0], [0, 0, 1.51]]}, {"site": "Te", "mean": -1.86, "tensor": [[-1.87, -0.05, 0.08], [-0.05, -1.87, 0.08], [0.06, 0.06, -1.86]]}], "infrared_active_frequencies_cm-1": [62, 89, 89, 174, 177, 181, 184, 188, 421, 437], "permittivity_that_each_adds": [0.01, 0.12, 0.07, 0.31, 0.19, 0.02, 0.79, 0.37, 0.27, 0.11], "other_optical_frequencies_cm-1": [76, 133, 136, 149, 196], "highest_polar_longitudinal_frequency_cm-1": 448}, "ground_state": {"method": "r²SCAN+rVV10", "program": "dft", "energy_above_hull_meV_per_atom": 6, "magnetic_order": "none"}, "notes_on_the_results": {"notes": ["Of the 2.27 that the ions add to the mean permittivity, 0.79 comes from the vibration at 184 cm⁻¹ (kinetic energy 60% Zn and 40% Te), 0.37 from that at 188 cm⁻¹ (82% Zn and 18% Te) and 0.31 from that at 174 cm⁻¹ (82% Zn and 17% Te). The lowest vibration that adds 0.1 or more is at 89 cm⁻¹ (67% Te and 31% Zn), and adds 0.12. The polar vibrations' mean frequency, weighted by what each adds and taken over inverse squares, is 171 cm⁻¹.", "The lowest optical vibration's kinetic energy is 58% Te and 42% Zn, and the highest one's 96% Be."]}, "run_times": {"this_property": ["r²SCAN+rVV10 finite-difference Γ-point phonons with their ground state (8 atoms, 75 k-points): 34 s on 16 vCPUs (AMD EPYC).", "r²SCAN DFPT permittivity and Born charges with their ground state (8 atoms, 75 k-points, 7×7×7 k-mesh for the density and further k-points of its own for the field's response): 2.1 min on 4 vCPUs (AMD EPYC).", "Together these used 18 vCPU-minutes."]}}